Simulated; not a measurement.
{"formula": "V5Ge", "space_group": "Cmmm", "property": "relaxed structure and formation energy", "method": {"name": "r²SCAN", "program": "dft", "known_error": "On magnetic metals in our tests, it missed measured formation enthalpies by 0.08 eV per atom and volumes by 2% on average. Its competing phases and elements may have used any of our builds. Put on one zero, their energies agreed within 0.13 meV per atom in nine of ten, but about one magnetic run in fifty ended in another state."}, "notes": ["A learned potential took the relaxation's first steps, and DFT finished it. No distortion of lower symmetry was looked for, except any that an order of spins or orbitals brings, so the crystal may be unstable against one.", "The hull is built from a list of measured and predicted phases of these elements, in the same method. Most of those were relaxed by a learned potential and then loosely by DFT, which in a few left the potential's cell as it was.", "In our tests the cohesive energies of 22 transition metals missed by 0.4 eV per atom on average, and a compound carries its elements' errors in proportion.", "The states at the Fermi level are averaged over about 0.1 eV.", "A label such as V1 counts that element's sites, in the structure's order.", "The formation energy is relative to bcc V and diamond Ge."], "caution": "Some of these results are doubtful; see the notes after them.", "values": {"formation_energy_eV_per_atom": -0.174, "energy_above_hull_meV_per_atom": 91, "cohesive_energy_eV_per_atom": 4.71, "band_gap_eV": 0.0, "states_at_fermi_level_per_eV_per_atom": 0.87, "unenhanced_sommerfeld_coefficient_mJ_per_K2_per_mol_of_atoms": 2.04, "density_g_per_cm3": 6.77, "volume_Å3_per_atom": 13.39, "magnetic_order": "antiferromagnetic", "kind_of_order_is_decided_in_this_method": false, "net_moment_μB_per_formula_unit": 0.0, "dimensions_of_bonding": 3, "is_polar": false, "nearest_neighbours_Å": {"V–V": 2.53, "V–Ge": 2.61}, "neighbours": {"V1": "10 V (4 at 2.61, 4 at 2.62 and 2 at 2.90 Å) and 4 Ge at 3.02 Å", "V2": "12 V at 2.54 to 3.03 Å and 2 Ge at 2.62 Å", "V3": "11 V (6 at 2.53 to 2.62 and 5 at 3.02 to 3.04 Å) and 3 Ge (2 at 2.61 and 1 at 2.89 Å)", "Ge": "14 V at 2.61 to 3.02 Å"}, "lowest_mixture_of_other_formulas": [{"formula": "V7Ge", "space_group": "Pm-3", "share_of_atoms": 0.667, "formation_energy_eV_per_atom": -0.205, "structure_is_by_analogy": true}, {"formula": "V3Ge", "space_group": "Pm-3n", "share_of_atoms": 0.333, "formation_energy_eV_per_atom": -0.384, "structure_is_from": "the Materials Project"}], "energy_above_that_mixture_meV_per_atom": 91}, "structure": {"cell": {"a": 4.254, "b": 8.829, "c": 4.278}, "sites": [["V", "2a", 0, 0, 0], ["V", "4i", 0, 0.3281, 0], ["V", "4j", 0, 0.1721, 0.5], ["Ge", "2c", 0.5, 0, 0.5]], "relaxed_in": "r²SCAN", "before_relaxation": {"source": "a calculated one from the Alexandria database", "space_group": "Cmmm", "cell": {"a": 4.282, "b": 8.847, "c": 4.295}, "sites": [["V", "2a", 0, 0, 0], ["V", "4i", 0, 0.3282, 0], ["V", "4j", 0, 0.1716, 0.5], ["Ge", "2c", 0.5, 0, 0.5]]}}, "notes_on_the_results": {"notes": ["Another structure of this formula, one from Alexandria in space group Cmmm too but with its atoms arranged differently, lies 43 meV per atom below the crystal. That structure has a formation energy of −0.217 eV per atom and 13.3 Å³ per atom, and is listed with 6 atoms in its primitive cell. On its own mesh of k-points, that structure's gap is zero in r²SCAN.", "The magnetic order is undecided, since the lowest states are too close to rank with confidence. Only some starts reach its moments, and DFT often gives such a metal moments that the real one lacks, so this one's may not be real."]}, "run_times": {"relaxation_and_ground_state": ["The learned potential PET-OMat, first guess at the structure, which DFT may not use (6 atoms): 9 s on 4 vCPUs (AMD EPYC).", "r²SCAN single point, 24 runs: from 5 s (6 atoms, 384 k-points, light settings) to 41 s (6 atoms, 1,152 k-points, spin-polarised) on 4 vCPUs (AMD EPYC), summing to 8.1 min.", "r²SCAN single point, 2 runs (12 atoms, spin-polarised): 16 s (192 k-points, light settings) and 29 s (576 k-points) on 16 vCPUs (AMD EPYC).", "r²SCAN relaxation (6 atoms, 560 k-points, 5 steps): 19 s on 4 vCPUs (AMD EPYC).", "r²SCAN single point with band energies (12 atoms, 576 k-points, bands at 224 k-points, spin-polarised): 35 s on 16 vCPUs (AMD EPYC).", "Together these used 55 vCPU-minutes."]}}